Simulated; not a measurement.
{"property": "core-level binding energies and their shifts (XPS)", "surface": "bare CoSi₂(111), ending in a Si–Co–Si trilayer", "species": "SiF2 (silicon difluoride), adsorbed whole. Its Si is bonded to 1 Co and 1 Si of the surface.", "structure_from": "r²SCAN+rVV10 in our DFT code relaxed it, after a search with a learned potential. It's the lowest structure found in which the adsorbate stays whole, and its reactions, which may lead lower, weren't searched for. In that functional it lies at -2.76 eV from the clean slab and the free adsorbate.", "series": ["Core levels after adsorption of SiF2 on bare silicides and aluminides, changing the compound"], "slab": "The slab was cut from the bulk crystal, with 3 Si–Co–Si trilayers. The lowest is held at the bulk's places. Here its cell has 55 Si, 27 Co and 2 F in all, on 1.10 nm², which makes 0.91 of the added species per nm².", "definition": "A binding energy is the energy that takes one electron out of that atom's core shell, with the other electrons relaxed and the nuclei held, as in the main line of an X-ray photoelectron spectrum (XPS). It counts from the Fermi level. For a shift from a gas, the clean face's work function is added. A shift is this line less the other, so that a positive one is a higher binding energy. Its initial-state part is the change in the depth of the shell's Kohn–Sham level without a hole, and its final-state part is the rest, which is negative where the hole is better screened. Satellites, multiplets and vibrations are left out.", "method": "Plane-wave PAW DFT in VASP 6.6.1, in r²SCAN, RPBE and PBEsol, all on that one structure, with a cutoff of 450 eV, real-space projectors, Gaussian smearing of 0.15 eV, a shifted 3×3 mesh, and the Coulomb kernel cut off across the vacuum. The PAW files are Si_GW, Co and F. Each energy is the difference of two self-consistent total energies, with and without the hole (ΔSCF). The hole is spherical and has no spin, and the rest of the core is frozen. The runs have no spin. The electron goes to the Fermi level. Our own classical correction, for a charge and its mirror image with the calculated dipole, takes out the repulsion of the hole's periodic images. Charges are Bader's, from critic2, and count the hole's own. They're only a rough guide to a shift, since a hole makes its atom's basin swell, and the border between two atoms of one element moves easily. So a species' gain of Bader electrons overstates what the hole draws from the slab, most of all where its atom is bonded to the surface. A bond here is a distance within about 0.4 Å of the sum of two covalent radii.", "scale": "The calculation gives only differences, so each functional is made to match one measured line of each element, which no shift depends on: Si 2p3/2 at 107.1 eV in SiH4 gas (our estimate from the 107.3 eV that Ozaki et al., 2016 give for Si 2p, which we take for the doublet's centre); F 1s at 694.31 eV in HF gas (as given by Beach, 1985); Co 2p3/2 at 778.06 eV from the Fermi level in CoTe₂ (as given by Shelke et al., 2025).", "known_errors": "Our lab check was on faces of metals, clean and with atoms or small molecules. r²SCAN missed 19 measured shifts of the substrate's own top atoms by 0.07 eV on average, or 20% of their mean size (RPBE by 0.06 eV and PBEsol by 0.06 eV), and by 0.1 at most, and had the right sign in 15 of the 15 of 0.2 eV or more. It missed 34 binding energies by 0.20 eV on average, or 0.05% (RPBE by 0.26 eV and PBEsol by 0.27 eV), and by 0.7 at most. In a change of those from one species or surface to another it missed by 0.29 eV, or 23% of the changes' mean size. That met our own marks. It had no case like this one, with such a species on this sort of substrate, so these values' errors may be larger. The scale of Co is set in a metallic crystal, and carries over to other materials less well. On such scales r²SCAN's binding energies of gases were off from measurements by -0.1 to +0.1 eV for Sn, -1.2 to -0.3 eV for Ti, -1.1 to -0.3 eV for Cr, +0.3 to +0.4 eV for Fe and +0.2 to +0.9 eV for Co (at most 0.3%), and no other element was tested. A distance between such a line and another element's has that error too, and shifts between like compounds should be surer. On the molecules by which we chose the PAW files, r²SCAN's shifts differed on average from those of all-electron PySCF, whose whole core relaxes, by 0.18 eV for Si (7%; 6 molecules; 0.11 eV in the final-state part alone), 0.03 eV for F (3%; 8 molecules; 0.01 eV in the final-state part alone) and 0.04 eV for Co (5%; 2 molecules; 0.17 eV in the final-state part alone). In tests on Al, Cu or Ru, a line moved by 0.02 eV on average and 0.07 at most with the holes twice as far apart, at the same coverage (6 holes, in PBEsol); by 0.01 eV on average and 0.02 at most with a finer k-mesh (6 holes, in PBEsol); by 0.04 eV on average and 0.14 at most with a cutoff of 600 eV and exact projectors (6 holes, in r²SCAN). At the top of a tall species the holes' distance moved one by 0.11 eV. No thicker slab of a metal was tested. No shift of a surface species from a free molecule was checked against measurements, and such a one also has the error of the face's vacuum level. The lines are for this coverage, and include the field of the species in the other cells. In three PBEsol tests outside metals, a quarter of the coverage moved a line by 0.14 to 0.37 eV, or 14 to 27% of the species' change to the vacuum level. A line also depends on its structure: bonds 0.02 Å shorter moved one molecule's Hf 4f by 0.22 eV.", "substrate": {"about": "Its own lines are of a hole in a supercell of 81 atoms of the bulk crystal, at the slab's calculated lattice. The scales' crystals have lattices of their own, so even a pure metal's line can differ a little from the one that sets its scale.", "binding_energy_eV": {"Co 2p3/2": {"r²SCAN": 778.54, "RPBE": 778.61, "PBEsol": 778.59}, "Si 2p3/2": {"r²SCAN": 99.39, "RPBE": 99.5, "PBEsol": 99.58}}, "clean_face's_work_function_eV": {"r²SCAN": 5.29, "RPBE": 5.06, "PBEsol": 5.2}, "work_function_with_the_species_in_r²SCAN_eV": 5.47}, "lines": [{"line": "Si 2p3/2", "atom": "Si1", "which_is": "Si in SiF2, bonded to 2 F, and to Co and Si of the surface", "atoms_like_it_with_itself": 1, "bond_lengths_ang": {"F": [1.59, 1.59], "surface Co": [2.16], "surface Si": [2.4]}, "height_over_the_clean_face's_outermost_heavy_atom_ang": 1.6, "binding_energy_eV": {"r²SCAN": 101.12, "RPBE": 101.09, "PBEsol": 101.14}, "shifts": [{"from": "the substrate's own line", "eV": {"r²SCAN": 1.73, "RPBE": 1.6, "PBEsol": 1.56}, "initial-state_part_in_r²SCAN_eV": 1.19, "final-state_part_in_r²SCAN_eV": 0.54}, {"from": "free SiF2's Si bonded to 2 F", "eV": {"r²SCAN": -3.79, "RPBE": -3.89, "PBEsol": -3.85}, "initial-state_part_in_r²SCAN_eV": 0.62, "final-state_part_in_r²SCAN_eV": -4.41}], "in_r²SCAN": {"bader_charge_without_and_with_the_hole_e": [1.85, 1.25], "species'_gain_of_bader_electrons_with_the_hole": 1.43, "correction_for_the_hole's_images_already_included_eV": -0.01}}, {"line": "F 1s", "atom": "F2", "which_is": "F in SiF2, bonded to Si", "atoms_like_it_with_itself": 2, "bond_lengths_ang": {"Si": [1.59]}, "height_over_the_clean_face's_outermost_heavy_atom_ang": 2.6, "binding_energy_eV": {"r²SCAN": 685.64, "RPBE": 685.6, "PBEsol": 685.68}, "shifts": [{"from": "free SiF2's F bonded to Si", "eV": {"r²SCAN": -2.28, "RPBE": -2.39, "PBEsol": -2.33}, "initial-state_part_in_r²SCAN_eV": 0.26, "final-state_part_in_r²SCAN_eV": -2.54}], "in_r²SCAN": {"bader_charge_without_and_with_the_hole_e": [-0.84, -0.06], "species'_gain_of_bader_electrons_with_the_hole": 0.78, "correction_for_the_hole's_images_already_included_eV": -0.07}}, {"line": "Co 2p3/2", "atom": "Co3", "which_is": "surface Co bonded to 7 Si, and to Si of the species", "atoms_like_it_with_itself": 1, "bond_lengths_ang": {"Si": "2.26 to 2.45", "species Si": [2.16]}, "height_over_the_clean_face's_outermost_heavy_atom_ang": -0.5, "binding_energy_eV": {"r²SCAN": 778.57, "RPBE": 778.62, "PBEsol": 778.61}, "shifts": [{"from": "the substrate's own line", "eV": {"r²SCAN": 0.03, "RPBE": 0.01, "PBEsol": 0.02}, "initial-state_part_in_r²SCAN_eV": 0.15, "final-state_part_in_r²SCAN_eV": -0.12}], "in_r²SCAN": {"bader_charge_without_and_with_the_hole_e": [-1.15, -0.83], "correction_for_the_hole's_images_already_included_eV": 0.0}}, {"line": "Si 2p3/2", "atom": "Si4", "which_is": "surface Si bonded to 3 Co and Si, and to Si of the species", "atoms_like_it_with_itself": 1, "bond_lengths_ang": {"Co": [2.23, 2.23, 2.38], "Si": [2.56], "species Si": [2.4]}, "height_over_the_clean_face's_outermost_heavy_atom_ang": 0.0, "binding_energy_eV": {"r²SCAN": 98.76, "RPBE": 98.89, "PBEsol": 99.01}, "shifts": [{"from": "the substrate's own line", "eV": {"r²SCAN": -0.63, "RPBE": -0.61, "PBEsol": -0.56}, "initial-state_part_in_r²SCAN_eV": -0.49, "final-state_part_in_r²SCAN_eV": -0.14}], "in_r²SCAN": {"bader_charge_without_and_with_the_hole_e": [0.43, -0.59], "correction_for_the_hole's_images_already_included_eV": 0.0}}], "agreement_of_the_functionals": {"shifts_whose_sign_they_agree_on": 4, "shifts_whose_sign_they_disagree_on": 0, "other_shifts_within_0.1_eV_of_zero_in_one_or_more": 1, "their_mean_span": "0.09 eV, or 6% of the shifts' mean size"}, "clean_face's_top_atoms'_binding_energies_in_r²SCAN_eV": ["Si bonded to 3 Co and 3 Si, 0.0 Å deep: 98.54", "Co bonded to 7 Si, 0.7 Å deep: 778.24", "Si bonded to 4 Co and 3 Si, 1.4 Å deep: 99.23", "Si bonded to 4 Co, 2.9 Å deep: 99.33"], "structure": {"about": "In Å, with z along the outward normal. The atoms with lines are numbered, and the rest of the species and the slab's nearest atoms follow.", "cell_ang": [[11.259, 0.0, 0.0], [-5.629, 9.75, 0.0], [0.0, 0.0, 21.0]], "atoms": ["Si1 0.00 0.00 0.00", "F2 -1.23 0.00 1.00", "Co3 0.01 -0.54 -2.09", "Si4 0.01 1.78 -1.61", "F 1.23 -0.01 1.00", "Co -1.87 2.76 -2.31", "Co 1.89 2.76 -2.31", "Si -1.92 -1.63 -1.63", "Si 1.93 -1.63 -1.63", "Si 0.01 -2.66 -3.07", "Si -1.84 0.58 -3.05", "Si 1.85 0.57 -3.05", "Si 0.01 -0.50 -4.54", "Si 0.01 3.87 -3.09"]}, "run_times": ["the ground state of a slab in VASP, in PBEsol and then RPBE and then r²SCAN (84 atoms): 1,642 s on 16 vCPUs (AMD EPYC).", "a core hole of a slab in VASP, in PBEsol and then RPBE and then r²SCAN, 4 runs (84 atoms): 1,783 to 2,140 s each on 16 vCPUs (AMD EPYC, Intel Xeon)."]}